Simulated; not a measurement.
{"formula": "Mg4IrGa", "space_group": "I4/mcm", "property": "Mössbauer parameters", "of": {"nucleus": "193Ir"}, "method": {"name": "r²SCAN", "program": "our DFT code", "known_error": "In our tests its isomer shifts missed 7 measured ones by 0.12 mm/s on average, of a range of 2.5, but none was in an alloy."}, "notes": ["The parameters are for atoms at rest. They are calculated with harder PAW data than usual. Velocities are for the γ ray of 73 keV. The splitting has the sign of eQVzz, for the ground level's tabulated quadrupole moment Q of +751 mb (Stone, IAEA, INDC(NDS)-0833, 2021).", "The isomer shift is against Ir metal, from the density at the nucleus by a straight line that is fitted to the measured shifts of 7 sites. So few sites make the known error itself unsure, and five of them are complex ions, which we calculated in salts of our own choice. We have compared this nucleus's splitting with measurement in only one oxide, where they agreed.", "Spin–orbit coupling is left out, which can move the gradients at and beside Ir. In our tests it moved some heavy elements' by next to nothing, and Bi's in Bi₂Se₃ by over half.", "In our repeats, our DFT code's and VASP's largest splittings of this nucleus differed by over a quarter in 8 of 34 crystals."], "values": {"sites": {"Ir": {"isomer_shift_mm_per_s": 0.42}}}, "structure": {"cell": {"a": 6.557, "c": 10.737}, "sites": [["Mg", "16l", 0.1711, 0.6711, 0.1388], ["Ir", "4a", 0, 0, 0.25], ["Ga", "4c", 0, 0, 0]], "relaxed_in": "r²SCAN", "starting_structure": "a calculated one from the Alexandria database"}, "ground_state": {"method": "r²SCAN", "program": "our DFT code", "energy_above_hull_meV_per_atom": 69, "magnetic_order": "none"}, "notes_on_the_results": {"notes": ["At Ir, a coarser mesh of k-points changes the quadrupole splitting by 0.11 mm/s.", "By Löwdin's projections, Ir's d orbitals hold 8.69 electrons, and dxy + dx²−y² − (dxz + dyz)/2 − dz² is +0.26, with z along the axis of Vzz. These counts move charge from anions to cations, so they compare only between sites with like neighbours, and to about 0.03 electron. A positive imbalance makes Vzz more positive, but uneven p orbitals, which aren't counted, often outweigh it."]}, "run_times": {"this_property": ["Our DFT code, r²SCAN single point with electric field gradients (12 atoms, 800 k-points, 800 eV cutoff): 42 s on 16 vCPUs (AMD EPYC).", "Our DFT code, r²SCAN single point with electric field gradients (12 atoms, 432 k-points, 800 eV cutoff): 53 s on 4 vCPUs (AMD EPYC).", "Our DFT code, r²SCAN single point (12 atoms, 432 k-points): 21 s on 4 vCPUs (AMD EPYC).", "Together these used 16 vCPU-minutes."]}}